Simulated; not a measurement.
{"subject": "A step of wet etching: the Si–N bond of SiF₃–N(SiH₃)₂, attacked in water by water, with 2 further water molecules", "context": "The cluster is a free molecule that stands for one site of silicon nitride, with no lattice to hold it. The etchant is met in rinses and every aqueous bath. Clusters and etchants are crossed systematically, so this needn't be a workable etch, and one step's rate isn't a film's etch rate.", "cluster_smiles": "F[Si:1](F)(F)[N:2]([SiH3])[SiH3]", "etchant_smiles": "[OH2:3]", "numbered_atoms": "1 is the centre, 2 leaves it, and 3 or an atom like it attacks. Protons on N, O, S and halogens are free to move, so the names are of the starting forms.", "total_charge": 0, "method": {"search": "A learned potential (OrbMol-v2), with a correction for the solvent that we fitted to DFT, searched at random for the complexes, intermediates and saddles, with protons passing directly or by way of the other molecules. It kept only paths on which the named etchant breaks the named bond, though a water may bind the centre too, and which leave the cluster's other bonds whole. So an attack by another of the molecules, on another bond or on a capping group may be faster. Most of that search ran on a quicker network that we taught to copy the potential, which then refined the lowest. All structures are closed shells, so no path by way of radicals, or of the solid's own electrons and holes, was searched.", "structures_and_vibrations": "B3LYP-D4 in PySCF, in a C-PCM continuum of water with SMD's radii (but at least 2 Å for metals), then converged the lowest candidates, followed each saddle downhill to both its ends by relaxations in short steps, and gave the vibrations, by differences of its forces. Its basis is def2-SVP on H to F, and def2-TZVP on heavier atoms without the main groups' f functions, with diffuse functions on N, chalcogens and halogens. Every structure, vibration and energy here is from DFT or beyond. ", "energies": "Final energies are single points by PySCF, in the def2-TZVPD basis with density fitting, in SMD's continuum of water at 25 °C, with SMD18's radii for Br and I and at least 2 Å for each metal. Elements past Kr have def2's scalar-relativistic core potentials, and there is no other relativity, no spin–orbit coupling and no counterpoise correction. The second continuum is C-PCM, with 1.2 times the van der Waals radii (1.32 Å for H, and at least 2.4 Å for metals) and no surface tensions. The values in a vacuum are on the same structures. There most ions with two or more negative charges don't bind their last electrons, which only the basis holds in. CCSD(T) is a composite estimate of its basis limit in a vacuum, with ωB97M-V's solvation energy added: Hartree–Fock in quadruple zeta, MP2's correlation extrapolated from triple and quadruple zeta (both by PySCF), and Psi4's DLPNO-CCSD(T) less its local MP2 in triple zeta, with its normal cut-offs, but for a tight one on pairs and looser ones on triples. The bases are jun-cc-pV(n+d)Z for H, B to F and Al to Cl, cc-pwCVnZ for the d block, and aug-cc-pwCVnZ less its highest diffuse shell for the heavier p block, with core potentials from Cu on. The d block's outer cores and the heavier p block's d shells are correlated, and other cores are frozen. On 14 small reactions of ours, the local approximation was 0.014 eV (0.6% of their mean size) from canonical CCSD(T) on average, and at most 0.04 eV (3%), and bound every complex a little too weakly.", "charges_and_bond_orders": "Charges, Wiberg's bond orders (both in intrinsic atomic orbitals) and frontier levels are ωB97M-V's in SMD. Atoms are numbered by their lines in that point's own structure, and angles are in degrees.", "free_energies": "A free energy adds to each method's energy the zero-point and thermal terms of a rigid rotor and harmonic oscillator, with Grimme's free-rotor entropy for soft modes, at 1 mol/L. Each state is the lowest arrangement that was found for it, with no symmetry number or entropy of conformers, so values are for one bond. Changes of conformer and of hydrogen bonds, the moves of protons away from an intermediate's centre or within the reactants' and products' complexes, and a metal's uptake of water are all taken to be fast.", "barriers_and_rates": "The barrier is the largest rise in free energy along the path, from the separate reactants, their complex, or any intermediate that is reached before that rise's top. B3LYP-D4, with estimated thermal terms, judges which minima off the path are so reached. But where such a minimum seemed deep enough to raise the barrier, and its way in lay within about 30 kJ/mol of that top, ωB97M-V at 25 °C settles it for all methods. Every method's barrier is along the path that is lowest by ωB97M-V, which needn't be its own lowest. Rates are Eyring's, with no tunnelling or recrossing. The continuum is that of pure water at 25 °C at every temperature, which is a rough stand-in for a hot or concentrated bath, and its own entropy is counted in the energy. Bringing molecules together costs a gas's entropy here, so a barrier from the separate reactants probably grows too fast with temperature, by roughly 15 kJ/mol in 100 K, and these rates give no reliable activation energy."}, "known_errors": "These calculations missed their check against measurements, in every method. On 31 measured rates of molecules in water, ωB97M-V's barriers are 13 kJ/mol (17%) off on average, which is over a hundredfold in rate. It orders 49 of 53 clearly different pairs of molecules' rates rightly, but its differences are about as far off as the measured ones are large. Against 19 etch rates of Si, Ge and their compounds, each taken as one site's barrier, it's 27 kJ/mol (30%) off, and orders only 16 of 21 clear pairs rightly, so it doesn't predict selectivities. Its 22 activation energies are 30 kJ/mol (51%) too low on average. No molecule tested an oxidation, fluoride's attack on Si, or any bond of Si or Ge but Si–O, and nothing tested HfO₂, ZrO₂, a low-k film or any III–V compound but AlN. For Si–N bonds, ωB97M-V's barriers are 38 kJ/mol (40%) too low on average against six etch rates of silicon nitride, and they wrongly make it faster than silica in dilute HF. In our own tests, three new searches in place of the one, with an earlier and less thorough way of following them up, moved 102 barriers by 4 kJ/mol (6%) on average, 13 of them by over 10, and by at most 26. Converging and vibrating the structures again in a triple-zeta basis on every atom moved 21 smaller cases' barriers by 1.2 kJ/mol (1.4%) on average, and by at most 4. The forces leave out the grid's response. Adding it, on a finer grid, moved 34 structures' free energies by 0.3 kJ/mol on average (0.4% of a typical barrier), and by at most 3.", "separate_reactants": {"about": "The zero of every level is the cluster alone at 1 mol/L, and the etchant together with its waters at 18.4 mol/L, which is pure water's 55.3 shared among such clusters, each in the continuum.", "cluster": {"centre": "Si2", "centre's_charge": 2.08, "centre's_neighbours": [{"atoms": "Si2–N5", "group": "N(Si)(Si), which leaves", "length_ang": 1.675, "bond_order": 0.83, "charge": -1.36, "hydrogen_bonds_accepted": 0}, {"atoms": "Si2–F1", "group": "F", "length_ang": 1.591, "bond_order": 0.66, "charge": -0.56, "hydrogen_bonds_accepted": 0, "angle_from_the_leaving_atom": 114}, {"atoms": "Si2–F3", "group": "F", "length_ang": 1.592, "bond_order": 0.65, "charge": -0.56, "hydrogen_bonds_accepted": 0, "angle_from_the_leaving_atom": 110}, {"atoms": "Si2–F4", "group": "F", "length_ang": 1.592, "bond_order": 0.66, "charge": -0.56, "hydrogen_bonds_accepted": 0, "angle_from_the_leaving_atom": 114}], "highest_filled_eV": -10.519, "lowest_empty_eV": 0.73}, "etchant_with_its_waters": {"molecules": "3 H₂O", "highest_filled_eV": -11.383}}, "mechanism": "associative: the centre takes a new group, and the bond breaks afterwards", "lowest_path_found": [{"point": "the reactants' complex", "molecules": "Si₃H₆NF₃ + 3 H₂O", "free_energy_at_25_C_kJ_per_mol": {"ωB97M-V": 26.6, "PBE0-D3(BJ)": 30.7, "r²SCAN-D4": 25.7, "LC-ωPBE-D3(BJ)": 31.6, "CCSD(T)": 33.2, "ωB97M-V in C-PCM": 28.0}, "energy_without_thermal_terms_by_ωB97M-V_kJ_per_mol": -25.7, "centre": "Si2", "centre's_charge": 2.04, "centre's_neighbours": [{"atoms": "Si2–N5", "group": "N(Si)(Si), which leaves", "length_ang": 1.68, "bond_order": 0.83, "charge": -1.35, "hydrogen_bonds_accepted": 0}, {"atoms": "Si2–F1", "group": "F", "length_ang": 1.597, "bond_order": 0.64, "charge": -0.56, "hydrogen_bonds_accepted": 0, "angle_from_the_leaving_atom": 117}, {"atoms": "Si2–F3", "group": "F", "length_ang": 1.608, "bond_order": 0.63, "charge": -0.58, "hydrogen_bonds_accepted": 0, "angle_from_the_leaving_atom": 108}, {"atoms": "Si2–F4", "group": "F", "length_ang": 1.588, "bond_order": 0.66, "charge": -0.56, "hydrogen_bonds_accepted": 0, "angle_from_the_leaving_atom": 116}]}, {"point": "saddle 1", "what": "Between the two ends of its descents, Si2–O10 forms.", "unstable_mode_per_cm": "118i", "that_mode_mostly_changes": ["Si2–O10"], "free_energy_at_25_C_kJ_per_mol": {"ωB97M-V": 29.2, "PBE0-D3(BJ)": 34.2, "r²SCAN-D4": 29.0, "LC-ωPBE-D3(BJ)": 34.5, "CCSD(T)": 37.1, "ωB97M-V in C-PCM": 28.8}, "energy_without_thermal_terms_by_ωB97M-V_kJ_per_mol": -25.5, "centre": "Si2", "centre's_charge": 2.03, "centre's_neighbours": [{"atoms": "Si2–N5", "group": "N(Si)(Si), which leaves", "length_ang": 1.683, "bond_order": 0.82, "charge": -1.35, "hydrogen_bonds_accepted": 0}, {"atoms": "Si2–F1", "group": "F", "length_ang": 1.6, "bond_order": 0.64, "charge": -0.56, "hydrogen_bonds_accepted": 0, "angle_from_the_leaving_atom": 118}, {"atoms": "Si2–F3", "group": "F", "length_ang": 1.615, "bond_order": 0.61, "charge": -0.58, "hydrogen_bonds_accepted": 0, "angle_from_the_leaving_atom": 106}, {"atoms": "Si2–F4", "group": "F", "length_ang": 1.592, "bond_order": 0.66, "charge": -0.56, "hydrogen_bonds_accepted": 0, "angle_from_the_leaving_atom": 118}, {"atoms": "Si2–O10", "group": "OH₂", "length_ang": 2.55, "bond_order": 0.12, "charge": -0.76, "hydrogen_bonds_accepted": 0, "angle_from_the_leaving_atom": 81}]}, {"point": "intermediate 1", "what": "an adduct", "molecules": "Si₃H₈NOF₃ + 2 H₂O", "free_energy_at_25_C_kJ_per_mol": {"ωB97M-V": 7.4, "PBE0-D3(BJ)": 8.6, "r²SCAN-D4": 0.7, "LC-ωPBE-D3(BJ)": 6.3, "CCSD(T)": 19.0, "ωB97M-V in C-PCM": 12.6}, "energy_without_thermal_terms_by_ωB97M-V_kJ_per_mol": -50.4, "centre": "Si2", "centre's_charge": 1.98, "centre's_neighbours": [{"atoms": "Si2–N5", "group": "N(Si)(Si), which leaves", "length_ang": 1.733, "bond_order": 0.74, "charge": -1.33, "hydrogen_bonds_accepted": 0}, {"atoms": "Si2–F1", "group": "F", "length_ang": 1.637, "bond_order": 0.6, "charge": -0.59, "hydrogen_bonds_accepted": 0, "angle_from_the_leaving_atom": 121}, {"atoms": "Si2–F3", "group": "F", "length_ang": 1.692, "bond_order": 0.5, "charge": -0.62, "hydrogen_bonds_accepted": 0, "angle_from_the_leaving_atom": 93}, {"atoms": "Si2–F4", "group": "F", "length_ang": 1.692, "bond_order": 0.5, "charge": -0.62, "hydrogen_bonds_accepted": 0, "angle_from_the_leaving_atom": 93}, {"atoms": "Si2–O9", "group": "OH₂", "length_ang": 1.734, "bond_order": 0.56, "charge": -0.72, "hydrogen_bonds_accepted": 0, "angle_from_the_leaving_atom": 123}], "imaginary_modes_counted_as_real_per_cm": ["84i"]}, {"point": "saddle 2", "what": "Between the two ends of its descents, Si2–O10 forms.", "unstable_mode_per_cm": "68i", "that_mode_mostly_changes": ["Si2–O10"], "free_energy_at_25_C_kJ_per_mol": {"ωB97M-V": 39.8, "PBE0-D3(BJ)": 47.8, "r²SCAN-D4": 36.7, "LC-ωPBE-D3(BJ)": 43.3, "CCSD(T)": 52.0, "ωB97M-V in C-PCM": 46.0}, "energy_without_thermal_terms_by_ωB97M-V_kJ_per_mol": -20.8, "centre": "Si2", "centre's_charge": 1.97, "centre's_neighbours": [{"atoms": "Si2–N5", "group": "N(Si)(Si), which leaves", "length_ang": 1.73, "bond_order": 0.71, "charge": -1.35, "hydrogen_bonds_accepted": 0}, {"atoms": "Si2–F1", "group": "F", "length_ang": 1.669, "bond_order": 0.54, "charge": -0.61, "hydrogen_bonds_accepted": 0, "angle_from_the_leaving_atom": 99}, {"atoms": "Si2–F3", "group": "F", "length_ang": 1.664, "bond_order": 0.54, "charge": -0.61, "hydrogen_bonds_accepted": 0, "angle_from_the_leaving_atom": 100}, {"atoms": "Si2–F4", "group": "F", "length_ang": 1.647, "bond_order": 0.59, "charge": -0.6, "hydrogen_bonds_accepted": 0, "angle_from_the_leaving_atom": 110}, {"atoms": "Si2–O9", "group": "OH₂", "length_ang": 1.828, "bond_order": 0.46, "charge": -0.68, "hydrogen_bonds_accepted": 0, "angle_from_the_leaving_atom": 105}, {"atoms": "Si2–O10", "group": "OH₂", "length_ang": 2.941, "bond_order": 0.07, "charge": -0.79, "hydrogen_bonds_accepted": 0, "angle_from_the_leaving_atom": 176}]}, {"point": "intermediate 2", "what": "an adduct", "molecules": "Si₃H₁₀NO₂F₃ + H₂O", "free_energy_at_25_C_kJ_per_mol": {"ωB97M-V": 26.5, "PBE0-D3(BJ)": 35.9, "r²SCAN-D4": 24.6, "LC-ωPBE-D3(BJ)": 29.1, "CCSD(T)": 43.2, "ωB97M-V in C-PCM": 35.2}, "energy_without_thermal_terms_by_ωB97M-V_kJ_per_mol": -39.7, "centre": "Si2", "centre's_charge": 1.93, "centre's_neighbours": [{"atoms": "Si2–N5", "group": "N(Si)(Si), which leaves", "length_ang": 1.779, "bond_order": 0.65, "charge": -1.33, "hydrogen_bonds_accepted": 0}, {"atoms": "Si2–F1", "group": "F", "length_ang": 1.669, "bond_order": 0.55, "charge": -0.62, "hydrogen_bonds_accepted": 0, "angle_from_the_leaving_atom": 100}, {"atoms": "Si2–F3", "group": "F", "length_ang": 1.674, "bond_order": 0.52, "charge": -0.62, "hydrogen_bonds_accepted": 0, "angle_from_the_leaving_atom": 95}, {"atoms": "Si2–F4", "group": "F", "length_ang": 1.675, "bond_order": 0.52, "charge": -0.62, "hydrogen_bonds_accepted": 0, "angle_from_the_leaving_atom": 95}, {"atoms": "Si2–O9", "group": "OH₂", "length_ang": 1.888, "bond_order": 0.4, "charge": -0.69, "hydrogen_bonds_accepted": 0, "angle_from_the_leaving_atom": 97}, {"atoms": "Si2–O10", "group": "OH₂", "length_ang": 2.04, "bond_order": 0.32, "charge": -0.67, "hydrogen_bonds_accepted": 0, "angle_from_the_leaving_atom": 177}]}, {"point": "saddle 3", "what": "Between the two ends of its descents, Si2–O10 breaks and H19 moves from O9 to O8.", "unstable_mode_per_cm": "42i", "that_mode_mostly_changes": ["Si2–O10"], "free_energy_at_25_C_kJ_per_mol": {"ωB97M-V": 40.9, "PBE0-D3(BJ)": 48.1, "r²SCAN-D4": 36.1, "LC-ωPBE-D3(BJ)": 44.6, "CCSD(T)": 55.1, "ωB97M-V in C-PCM": 43.7}, "energy_without_thermal_terms_by_ωB97M-V_kJ_per_mol": -21.7, "centre": "Si2", "centre's_charge": 1.96, "centre's_neighbours": [{"atoms": "Si2–N5", "group": "N(Si)(Si), which leaves", "length_ang": 1.733, "bond_order": 0.7, "charge": -1.35, "hydrogen_bonds_accepted": 0}, {"atoms": "Si2–F1", "group": "F", "length_ang": 1.664, "bond_order": 0.55, "charge": -0.61, "hydrogen_bonds_accepted": 0, "angle_from_the_leaving_atom": 101}, {"atoms": "Si2–F3", "group": "F", "length_ang": 1.657, "bond_order": 0.55, "charge": -0.6, "hydrogen_bonds_accepted": 0, "angle_from_the_leaving_atom": 101}, {"atoms": "Si2–F4", "group": "F", "length_ang": 1.653, "bond_order": 0.58, "charge": -0.61, "hydrogen_bonds_accepted": 0, "angle_from_the_leaving_atom": 107}, {"atoms": "Si2–O9", "group": "OH₂", "length_ang": 1.846, "bond_order": 0.45, "charge": -0.69, "hydrogen_bonds_accepted": 0, "angle_from_the_leaving_atom": 102}, {"atoms": "Si2–O10", "group": "OH₂", "length_ang": 2.78, "bond_order": 0.09, "charge": -0.74, "hydrogen_bonds_accepted": 1, "angle_from_the_leaving_atom": 177}], "other_changing_bonds": [{"atoms": "O8–H19", "length_ang": 1.515, "bond_order": 0.2}, {"atoms": "O9–H19", "length_ang": 1.034, "bond_order": 0.63}]}, {"point": "intermediate 3", "what": "an adduct", "molecules": "Si₃H₇NOF₃⁻ + H₃O⁺ + H₂O", "free_energy_at_25_C_kJ_per_mol": {"ωB97M-V": 14.8, "PBE0-D3(BJ)": 13.6, "r²SCAN-D4": 4.8, "LC-ωPBE-D3(BJ)": 14.3, "CCSD(T)": 29.8, "ωB97M-V in C-PCM": 26.9}, "energy_without_thermal_terms_by_ωB97M-V_kJ_per_mol": -51.6, "centre": "Si2", "centre's_charge": 1.96, "centre's_neighbours": [{"atoms": "Si2–N5", "group": "N(Si)(Si), which leaves", "length_ang": 1.74, "bond_order": 0.73, "charge": -1.33, "hydrogen_bonds_accepted": 0}, {"atoms": "Si2–F1", "group": "F", "length_ang": 1.723, "bond_order": 0.46, "charge": -0.61, "hydrogen_bonds_accepted": 1, "angle_from_the_leaving_atom": 92}, {"atoms": "Si2–F3", "group": "F", "length_ang": 1.64, "bond_order": 0.6, "charge": -0.6, "hydrogen_bonds_accepted": 0, "angle_from_the_leaving_atom": 120}, {"atoms": "Si2–F4", "group": "F", "length_ang": 1.709, "bond_order": 0.49, "charge": -0.63, "hydrogen_bonds_accepted": 0, "angle_from_the_leaving_atom": 92}, {"atoms": "Si2–O10", "group": "OH", "length_ang": 1.694, "bond_order": 0.65, "charge": -0.83, "hydrogen_bonds_accepted": 1, "angle_from_the_leaving_atom": 124}]}, {"point": "saddle 4", "what": "Between the two ends of its descents, H18 moves from O8 to O10 and H22 moves from O10 to N5.", "unstable_mode_per_cm": "1006i", "that_mode_mostly_changes": ["N5–H22", "O10–H22"], "free_energy_at_25_C_kJ_per_mol": {"ωB97M-V": 39.0, "PBE0-D3(BJ)": 33.2, "r²SCAN-D4": 23.7, "LC-ωPBE-D3(BJ)": 33.9, "CCSD(T)": 55.3, "ωB97M-V in C-PCM": 45.6}, "energy_without_thermal_terms_by_ωB97M-V_kJ_per_mol": -21.5, "centre": "Si2", "centre's_charge": 1.97, "centre's_neighbours": [{"atoms": "Si2–N5", "group": "N(Si)(Si), which leaves", "length_ang": 1.816, "bond_order": 0.6, "charge": -1.24, "hydrogen_bonds_accepted": 1}, {"atoms": "Si2–F1", "group": "F", "length_ang": 1.693, "bond_order": 0.5, "charge": -0.63, "hydrogen_bonds_accepted": 0, "angle_from_the_leaving_atom": 89}, {"atoms": "Si2–F3", "group": "F", "length_ang": 1.635, "bond_order": 0.61, "charge": -0.59, "hydrogen_bonds_accepted": 0, "angle_from_the_leaving_atom": 118}, {"atoms": "Si2–F4", "group": "F", "length_ang": 1.705, "bond_order": 0.5, "charge": -0.62, "hydrogen_bonds_accepted": 0, "angle_from_the_leaving_atom": 91}, {"atoms": "Si2–O9", "group": "OH", "length_ang": 1.669, "bond_order": 0.71, "charge": -0.87, "hydrogen_bonds_accepted": 1, "angle_from_the_leaving_atom": 121}], "other_changing_bonds": [{"atoms": "N5–H22", "length_ang": 1.343, "bond_order": 0.38}, {"atoms": "O8–H18", "length_ang": 1.557, "bond_order": 0.18}, {"atoms": "O10–H18", "length_ang": 1.025, "bond_order": 0.66}, {"atoms": "O10–H22", "length_ang": 1.198, "bond_order": 0.44}]}, {"point": "intermediate 4", "what": "an adduct", "molecules": "Si₃H₈NOF₃ + 2 H₂O", "free_energy_at_25_C_kJ_per_mol": {"ωB97M-V": 6.2, "PBE0-D3(BJ)": 8.2, "r²SCAN-D4": 2.5, "LC-ωPBE-D3(BJ)": 5.2, "CCSD(T)": 16.1, "ωB97M-V in C-PCM": 8.2}, "energy_without_thermal_terms_by_ωB97M-V_kJ_per_mol": -58.4, "centre": "Si2", "centre's_charge": 2.0, "centre's_neighbours": [{"atoms": "Si2–N5", "group": "NH(Si)(Si), which leaves", "length_ang": 1.968, "bond_order": 0.44, "charge": -1.12, "hydrogen_bonds_accepted": 0}, {"atoms": "Si2–F1", "group": "F", "length_ang": 1.626, "bond_order": 0.6, "charge": -0.59, "hydrogen_bonds_accepted": 0, "angle_from_the_leaving_atom": 88}, {"atoms": "Si2–F3", "group": "F", "length_ang": 1.632, "bond_order": 0.59, "charge": -0.58, "hydrogen_bonds_accepted": 0, "angle_from_the_leaving_atom": 87}, {"atoms": "Si2–F4", "group": "F", "length_ang": 1.669, "bond_order": 0.56, "charge": -0.62, "hydrogen_bonds_accepted": 0, "angle_from_the_leaving_atom": 178}, {"atoms": "Si2–O10", "group": "OH", "length_ang": 1.656, "bond_order": 0.71, "charge": -0.88, "hydrogen_bonds_accepted": 1, "angle_from_the_leaving_atom": 87}]}, {"point": "saddle 5", "what": "Between the two ends of its descents, Si2–N5 breaks.", "unstable_mode_per_cm": "170i", "that_mode_mostly_changes": ["Si2–N5"], "free_energy_at_25_C_kJ_per_mol": {"ωB97M-V": 9.8, "PBE0-D3(BJ)": 13.3, "r²SCAN-D4": 4.6, "LC-ωPBE-D3(BJ)": 13.3, "CCSD(T)": 19.8, "ωB97M-V in C-PCM": 11.7}, "energy_without_thermal_terms_by_ωB97M-V_kJ_per_mol": -50.7, "centre": "Si2", "centre's_charge": 2.03, "centre's_neighbours": [{"atoms": "Si2–N5", "group": "NH(Si)(Si), which leaves", "length_ang": 2.34, "bond_order": 0.25, "charge": -1.13, "hydrogen_bonds_accepted": 0}, {"atoms": "Si2–F1", "group": "F", "length_ang": 1.613, "bond_order": 0.61, "charge": -0.58, "hydrogen_bonds_accepted": 0, "angle_from_the_leaving_atom": 81}, {"atoms": "Si2–F3", "group": "F", "length_ang": 1.612, "bond_order": 0.61, "charge": -0.57, "hydrogen_bonds_accepted": 0, "angle_from_the_leaving_atom": 81}, {"atoms": "Si2–F4", "group": "F", "length_ang": 1.637, "bond_order": 0.59, "charge": -0.61, "hydrogen_bonds_accepted": 0, "angle_from_the_leaving_atom": 173}, {"atoms": "Si2–O9", "group": "OH", "length_ang": 1.602, "bond_order": 0.84, "charge": -0.92, "hydrogen_bonds_accepted": 0, "angle_from_the_leaving_atom": 89}]}, {"point": "the products' complex", "molecules": "SiH₂O₂F₃⁻ + Si₂H₈N⁺ + H₂O", "free_energy_at_25_C_kJ_per_mol": {"ωB97M-V": -17.8, "PBE0-D3(BJ)": -16.4, "r²SCAN-D4": -25.3, "LC-ωPBE-D3(BJ)": -18.1, "CCSD(T)": -7.8, "ωB97M-V in C-PCM": -16.9}, "energy_without_thermal_terms_by_ωB97M-V_kJ_per_mol": -86.7, "centre": "Si2", "centre's_charge": 2.0, "centre's_neighbours": [{"atoms": "Si2–N5", "group": "NH₂(Si)(Si), which leaves", "length_ang": 3.638, "bond_order": 0, "charge": -0.97, "hydrogen_bonds_accepted": 0}, {"atoms": "Si2–F1", "group": "F", "length_ang": 1.697, "bond_order": 0.49, "charge": -0.64, "hydrogen_bonds_accepted": 0}, {"atoms": "Si2–F3", "group": "F", "length_ang": 1.707, "bond_order": 0.51, "charge": -0.65, "hydrogen_bonds_accepted": 0}, {"atoms": "Si2–F4", "group": "F", "length_ang": 1.64, "bond_order": 0.59, "charge": -0.6, "hydrogen_bonds_accepted": 0}, {"atoms": "Si2–O9", "group": "OH", "length_ang": 1.679, "bond_order": 0.67, "charge": -0.89, "hydrogen_bonds_accepted": 1}, {"atoms": "Si2–O10", "group": "OH", "length_ang": 1.676, "bond_order": 0.68, "charge": -0.89, "hydrogen_bonds_accepted": 1}]}], "barrier": {"at_25_C_kJ_per_mol": {"ωB97M-V": 40.9, "PBE0-D3(BJ)": 48.1, "r²SCAN-D4": 36.7, "LC-ωPBE-D3(BJ)": 44.6, "CCSD(T)": 55.3, "ωB97M-V in C-PCM": 46.0}, "range_over_the_methods_kJ_per_mol": 18.6, "that_range_as_percent_of_ωB97M-V's_barrier": 45, "by_ωB97M-V_it_runs": "from the separate reactants to saddle 3", "its_parts_by_ωB97M-V_kJ_per_mol": {"energy_in_a_vacuum": -8.7, "the_continuum": -13.0, "zero_point_energy": 11.4, "thermal_enthalpy": -5.0, "minus_T_times_entropy": 56.2}, "the_same_rise_by_the_structures'_B3LYP-D4_kJ_per_mol": 48.5}, "rates": [{"celsius": 25, "barrier_by_ωB97M-V_kJ_per_mol": 40.9, "log10_of_the_rate_per_second_in_pure_water": {"ωB97M-V": 5.6, "PBE0-D3(BJ)": 4.4, "r²SCAN-D4": 6.4, "LC-ωPBE-D3(BJ)": 5.0, "CCSD(T)": 3.1, "ωB97M-V in C-PCM": 4.7}}, {"celsius": 80, "barrier_by_ωB97M-V_kJ_per_mol": 51.1, "log10_of_the_rate_per_second_in_pure_water": {"ωB97M-V": 5.3, "PBE0-D3(BJ)": 4.2, "r²SCAN-D4": 6.0, "LC-ωPBE-D3(BJ)": 4.8, "CCSD(T)": 3.0, "ωB97M-V in C-PCM": 4.5}}, {"celsius": 160, "barrier_by_ωB97M-V_kJ_per_mol": 66.4, "log10_of_the_rate_per_second_in_pure_water": {"ωB97M-V": 5.0, "PBE0-D3(BJ)": 4.1, "r²SCAN-D4": 5.6, "LC-ωPBE-D3(BJ)": 4.6, "CCSD(T)": 3.0, "ωB97M-V in C-PCM": 4.2}}], "another_path": {"mechanism": "associative: the centre takes a new group, and the bond breaks afterwards", "points": ["the reactants' complex", {"point": "saddle 6", "what": "Between the two ends of its descents, Si2–O10 forms and H22 moves from O10 to O8.", "unstable_mode_per_cm": "145i", "that_mode_mostly_changes": ["Si2–O10"], "free_energy_at_25_C_kJ_per_mol": {"ωB97M-V": 42.9, "PBE0-D3(BJ)": 47.1, "r²SCAN-D4": 39.8, "LC-ωPBE-D3(BJ)": 47.8, "CCSD(T)": 52.0, "ωB97M-V in C-PCM": 46.3}, "energy_without_thermal_terms_by_ωB97M-V_kJ_per_mol": -11.6, "centre": "Si2", "centre's_charge": 2.01, "centre's_neighbours": [{"atoms": "Si2–N5", "group": "N(Si)(Si), which leaves", "length_ang": 1.721, "bond_order": 0.75, "charge": -1.35, "hydrogen_bonds_accepted": 0}, {"atoms": "Si2–F1", "group": "F", "length_ang": 1.606, "bond_order": 0.62, "charge": -0.56, "hydrogen_bonds_accepted": 0, "angle_from_the_leaving_atom": 100}, {"atoms": "Si2–F3", "group": "F", "length_ang": 1.603, "bond_order": 0.64, "charge": -0.57, "hydrogen_bonds_accepted": 0, "angle_from_the_leaving_atom": 104}, {"atoms": "Si2–F4", "group": "F", "length_ang": 1.604, "bond_order": 0.63, "charge": -0.57, "hydrogen_bonds_accepted": 0, "angle_from_the_leaving_atom": 103}, {"atoms": "Si2–O10", "group": "OH₂", "length_ang": 2.3, "bond_order": 0.23, "charge": -0.74, "hydrogen_bonds_accepted": 0, "angle_from_the_leaving_atom": 175}]}, "intermediate 3", "saddle 4", "intermediate 4", "saddle 5", "the products' complex"], "barrier_at_25_C_kJ_per_mol": {"ωB97M-V": 42.9, "PBE0-D3(BJ)": 47.1, "r²SCAN-D4": 39.8, "LC-ωPBE-D3(BJ)": 47.8, "CCSD(T)": 55.3, "ωB97M-V in C-PCM": 46.3}}, "net_reaction": {"about": "That bond's reaction with the neutral reagent, between separate molecules in the continuum with no explicit water, each at 1 mol/L but for water, which is pure. Against eight measured equilibria, ωB97M-V's net reactions are 28 kJ/mol (109%) too favourable for the four in which HF replaces a borate's OH, and 6 (47%) off on average for the rest.", "smiles": "F[Si](F)(F)N([SiH3])[SiH3] + O >> O[Si](F)(F)F + [SiH3]N[SiH3]", "free_energy_at_25_C_kJ_per_mol": {"ωB97M-V": -38.2, "PBE0-D3(BJ)": -36.5, "r²SCAN-D4": -42.2, "LC-ωPBE-D3(BJ)": -33.6, "CCSD(T)": -39.1, "ωB97M-V in C-PCM": -42.2}, "energy_without_thermal_terms_by_ωB97M-V_kJ_per_mol": -18.8}, "other_saddles_or_held_points": {"about": "These are the structures' own B3LYP-D4 energies, with no thermal terms, above the reactants' complex. None is on the paths above.", "list": [{"between": ["intermediate 4", "intermediate 1"], "is_a_saddle": true, "energy_kJ_per_mol": 20.8, "changing_bonds_ang": ["N–H 1.33", "O–H 1.21", "O–H 1.02", "O–H 1.57"]}]}, "starts_in_the_search": 10271, "series": ["Si–N(SiH₃)₂, with NH₂ or F on the centre, in which what changes is the number of F groups on the centre", "SiF₃ bound to N, in which what changes is the group that leaves", "SiF₃ bound to SiH₃ through a bridge, in which what changes is the bridge", "SiF₃–N(SiH₃)₂ with each etchant"], "structures_ang": {"the separate cluster": ["F -1.927 -1.935 0.408", "Si -1.650 -0.385 0.175", "F -2.467 0.034 -1.125", "F -2.358 0.335 1.406", "N -0.030 0.000 -0.006", "Si 1.137 -0.373 1.275", "Si 0.601 0.782 -1.466", "H 1.771 0.876 1.752", "H 2.174 -1.291 0.753", "H 0.373 -1.018 2.368", "H 2.046 0.982 -1.212", "H 0.401 -0.089 -2.646", "H -0.073 2.082 -1.682"], "the reactants' complex": ["F -2.069 1.005 0.146", "Si -1.356 0.683 -1.246", "F -2.559 -0.016 -2.052", "F -1.121 2.036 -2.045", "N -0.069 -0.396 -1.211", "Si -0.375 -2.135 -1.073", "Si 1.634 0.043 -1.381", "O 1.065 0.875 2.556", "O -1.124 -0.786 2.400", "O 0.391 2.204 0.247", "H 0.695 -2.713 -0.229", "H -1.698 -2.331 -0.442", "H -0.351 -2.782 -2.406", "H 1.780 1.301 -2.140", "H 2.333 0.106 -0.081", "H 2.235 -1.070 -2.162", "H 0.309 0.238 2.551", "H 1.845 0.335 2.356", "H -1.575 -0.953 3.242", "H -1.763 -0.278 1.873", "H 0.694 1.796 1.094", "H 1.079 2.839 0.001"], "saddle 1": ["F -2.043 1.012 0.202", "Si -1.312 0.714 -1.191", "F -2.535 0.028 -1.994", "F -1.108 2.058 -2.020", "N -0.065 -0.416 -1.206", "Si -0.436 -2.144 -1.195", "Si 1.654 -0.024 -1.323", "O 0.982 1.096 2.624", "O -0.998 -0.799 2.387", "O 0.434 2.023 0.128", "H 0.624 -2.826 -0.418", "H -1.750 -2.345 -0.546", "H -0.466 -2.698 -2.569", "H 1.885 1.208 -2.102", "H 2.339 0.004 -0.014", "H 2.227 -1.166 -2.087", "H 0.310 0.372 2.611", "H 1.839 0.643 2.621", "H -1.432 -1.075 3.210", "H -1.684 -0.320 1.894", "H 0.689 1.776 1.052", "H 0.845 2.877 -0.066"], "intermediate 1": ["F 1.108 -2.399 0.425", "Si 0.445 -0.935 0.117", "F -1.055 -1.669 -0.154", "F 1.883 -0.184 0.598", "N 0.505 -0.252 -1.475", "Si 1.920 0.655 -1.963", "Si -0.857 -0.472 -2.553", "O 0.773 1.532 3.052", "O -0.308 -0.128 1.455", "O -2.776 -0.175 2.076", "H 1.759 1.001 -3.397", "H 3.167 -0.137 -1.835", "H 2.077 1.925 -1.213", "H -2.114 0.078 -1.992", "H -0.564 0.276 -3.801", "H -1.074 -1.891 -2.926", "H 1.323 2.191 2.596", "H 1.375 1.095 3.677", "H -1.312 -0.188 1.670", "H 0.178 0.534 2.076", "H -3.326 0.219 1.378", "H -3.125 -1.075 2.189"], "saddle 2": ["F 1.961 0.198 -0.727", "Si 0.296 0.090 -0.669", "F -1.292 0.555 -0.495", "F 0.225 0.425 -2.280", "N 0.129 -1.613 -0.416", "Si -1.382 -2.244 0.185", "Si 1.487 -2.661 -0.739", "O -0.988 2.811 1.628", "O 0.482 0.814 0.999", "O 0.483 3.015 -0.918", "H -2.474 -2.157 -0.818", "H -1.818 -1.528 1.409", "H -1.182 -3.673 0.529", "H 2.545 -2.555 0.298", "H 2.095 -2.358 -2.057", "H 1.001 -4.061 -0.759", "H -1.939 2.622 1.679", "H -0.763 3.243 2.468", "H -0.136 1.571 1.309", "H 1.390 1.005 1.294", "H -0.113 3.275 -0.194", "H -0.007 3.226 -1.727"], "intermediate 2": ["F 2.002 -0.773 -1.526", "Si 0.546 -0.113 -1.047", "F -0.346 -1.179 -1.980", "F 1.282 1.221 -0.349", "N 0.296 -0.978 0.488", "Si -0.811 -2.309 0.545", "Si 1.200 -0.494 1.881", "O -1.516 2.202 1.206", "O -1.033 0.920 -0.978", "O 0.734 0.922 -2.796", "H -2.163 -1.934 0.055", "H -0.360 -3.491 -0.237", "H -0.959 -2.746 1.958", "H 1.061 -1.530 2.936", "H 0.724 0.788 2.477", "H 2.648 -0.334 1.596", "H -1.388 3.160 1.107", "H -0.866 1.932 1.877", "H -1.849 0.456 -1.230", "H -1.215 1.439 -0.119", "H 0.351 1.816 -2.783", "H 1.658 1.025 -3.080"], "saddle 3": ["F 1.786 0.196 -0.754", "Si 0.142 0.022 -0.563", "F -1.430 0.513 -0.377", "F -0.044 0.016 -2.206", "N 0.047 -1.627 -0.038", "Si 1.418 -2.676 -0.273", "Si -1.412 -2.195 0.728", "O -0.760 3.164 1.257", "O 0.399 0.917 1.031", "O 0.205 2.710 -1.268", "H 0.988 -4.075 -0.036", "H 2.532 -2.371 0.662", "H 1.940 -2.575 -1.658", "H -1.812 -1.312 1.851", "H -1.157 -3.552 1.268", "H -2.552 -2.280 -0.220", "H -1.724 3.130 1.368", "H -0.607 3.334 0.300", "H -0.127 1.789 1.211", "H 1.325 1.064 1.287", "H -0.257 2.774 -2.118", "H 1.101 3.035 -1.451"], "intermediate 3": ["F 0.103 -0.352 1.345", "Si 1.301 -0.081 0.136", "F 2.418 -0.704 1.163", "F 2.541 0.266 -0.987", "N 0.482 -1.128 -0.987", "Si 1.131 -1.308 -2.602", "Si -0.964 -1.975 -0.489", "O -2.058 0.886 2.426", "O -0.848 2.846 1.430", "O 0.981 1.576 0.274", "H 0.215 -2.202 -3.353", "H 1.191 -0.024 -3.343", "H 2.473 -1.941 -2.623", "H -2.086 -1.060 -0.164", "H -1.404 -2.824 -1.624", "H -0.731 -2.874 0.667", "H -1.432 2.100 1.884", "H -2.894 0.678 1.978", "H -0.468 3.405 2.131", "H -0.064 2.337 0.956", "H 1.520 2.140 -0.302", "H -1.407 0.238 2.084"], "saddle 4": ["F -1.580 0.888 -0.992", "Si -1.418 0.322 0.595", "F -2.350 1.556 1.127", "F -1.250 -0.214 2.205", "N 0.374 0.588 0.475", "Si 1.373 0.105 1.888", "Si 0.813 2.168 -0.267", "O -0.910 -2.377 -1.991", "O -2.095 -1.131 0.134", "O 1.197 -1.123 -1.210", "H 1.118 0.975 3.054", "H 2.779 0.286 1.453", "H 1.157 -1.323 2.187", "H -0.230 3.176 0.008", "H 2.081 2.592 0.370", "H 1.022 1.988 -1.718", "H -1.262 -2.082 -2.846", "H 0.407 -1.639 -1.612", "H -2.188 -1.779 0.849", "H -1.501 -1.976 -1.308", "H 1.678 -0.710 -1.948", "H 0.785 -0.291 -0.454"], "intermediate 4": ["F -0.725 -2.035 0.863", "Si -1.207 -0.516 1.188", "F -2.687 -0.084 0.653", "F -1.832 -0.968 2.668", "N -0.525 -0.002 -0.585", "Si -0.184 1.774 -0.755", "Si -1.505 -0.644 -1.969", "O 2.095 -1.066 -0.817", "O 2.645 0.026 1.641", "O -0.147 0.581 1.830", "H -0.210 2.053 -2.211", "H 1.153 2.064 -0.213", "H -1.262 2.524 -0.085", "H -0.579 -0.799 -3.110", "H -2.545 0.358 -2.273", "H -2.093 -1.940 -1.584", "H 3.163 0.843 1.577", "H 2.128 -2.033 -0.752", "H 1.718 0.322 1.757", "H 0.416 -0.466 -0.662", "H 2.415 -0.737 0.058", "H -0.235 0.743 2.783"], "saddle 5": ["F 1.491 -0.797 -2.295", "Si 1.009 -1.730 -1.072", "F 2.016 -1.758 0.187", "F 1.540 -3.130 -1.732", "N 0.516 0.372 -0.170", "Si 1.970 1.116 0.544", "Si -0.363 1.377 -1.346", "O -1.192 0.262 2.322", "O -0.531 -2.135 -0.895", "O -2.567 -1.025 0.336", "H 3.108 0.919 -0.378", "H 1.739 2.573 0.713", "H 2.223 0.503 1.863", "H 0.650 2.113 -2.135", "H -1.193 0.527 -2.225", "H -1.227 2.339 -0.621", "H -1.458 1.132 2.658", "H -0.992 -0.264 3.112", "H -0.110 0.157 0.624", "H -1.264 -1.625 -0.443", "H -3.136 -0.413 -0.156", "H -2.228 -0.514 1.109"], "the products' complex": ["F -0.512 -1.930 -0.098", "Si 0.991 -2.185 0.646", "F 2.490 -2.454 1.417", "F 0.501 -3.681 1.104", "N -0.610 1.028 0.054", "Si -2.325 0.447 -0.207", "Si -0.345 2.757 0.553", "O 0.945 0.322 -2.131", "O 0.664 -0.870 1.638", "O 1.732 -1.992 -0.845", "H -2.360 -0.310 -1.468", "H -2.709 -0.334 0.980", "H -3.131 1.684 -0.308", "H -0.785 3.588 -0.583", "H -1.175 2.973 1.755", "H 1.097 2.893 0.832", "H -0.053 0.832 -0.831", "H 1.251 -0.549 -1.781", "H -0.151 0.388 0.757", "H 1.373 -0.633 2.253", "H 2.697 -2.082 -0.822", "H 0.417 0.108 -2.916"], "saddle 6": ["F -1.403 0.256 -0.353", "Si -0.429 -0.893 0.203", "F -1.110 -2.249 0.718", "F 0.930 -1.177 -0.600", "N 0.116 -0.131 1.647", "Si 1.210 -0.956 2.736", "Si -0.370 1.499 2.056", "O -0.480 0.019 -3.609", "O 0.858 1.918 -2.102", "O -1.267 -1.763 -1.754", "H 0.604 -1.105 4.082", "H 1.496 -2.297 2.175", "H 2.480 -0.204 2.881", "H -1.832 1.603 2.282", "H 0.338 1.843 3.315", "H 0.020 2.466 1.000", "H -1.209 0.467 -4.064", "H -0.027 0.724 -3.086", "H 0.334 2.241 -1.351", "H 1.638 1.511 -1.692", "H -0.882 -2.623 -1.984", "H -1.013 -1.151 -2.500"]}, "run_times": ["search by a learned potential (OrbMol-v2) plus a model of solvation, 3 runs (9 to 22 atoms): 105 to 2,054 s each on 16 vCPUs (AMD EPYC).", "convergence of saddles, with the descents to their ends, by B3LYP-D4 in C-PCM water, in PySCF, 8 runs (22 atoms): 281 to 3,256 s each on 8 vCPUs (AMD EPYC, Intel Xeon).", "relaxation of the lowest candidates by B3LYP-D4 in C-PCM water, in PySCF, 8 runs (22 atoms): 47 to 499 s each on 8 vCPUs (AMD EPYC, Intel Xeon).", "vibrations by B3LYP-D4 in C-PCM water, in PySCF, 13 runs (13 to 22 atoms): 154 to 1,095 s each on 16 vCPUs (AMD EPYC, Intel Xeon).", "def2-TZVPD single points in PySCF, in four functionals in SMD water, and in ωB97M-V also in C-PCM and a vacuum, 18 runs (3 to 22 atoms): 18 to 828 s each on 4 vCPUs (AMD EPYC, Intel Xeon).", "relaxation of the lowest candidates by B3LYP-D4 in C-PCM water, in PySCF, 5 runs (3 to 13 atoms): 16 to 225 s each on 4 vCPUs (AMD EPYC).", "vibrations by B3LYP-D4 in C-PCM water, in PySCF, 4 runs (3 to 10 atoms): 7 to 86 s each on 4 vCPUs (AMD EPYC, Intel Xeon).", "search by a learned potential (OrbMol-v2) plus a model of solvation, 3 runs (3 to 10 atoms): 10 to 133 s each on 4 vCPUs (AMD EPYC)."]}